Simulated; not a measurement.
{"formula": "Zr2RuRh", "space_group": "P4/mmm", "property": "Bader charges", "method": {"name": "r²SCAN, with Bader's analysis of the density", "program": "our DFT code", "known_error": "In our tests on over 100 crystals, our DFT code's and VASP's mean charges of an element differed by 0.01 e in the median, and by about 0.3 e at most, in perchlorates, where our DFT code's match a calculation with all the electrons."}, "notes": ["A Bader charge is not an oxidation state: in a salt it's usually smaller, and in an alloy it also counts how the atoms share the space.", "Our own script averages the atoms' charges, and gives any maximum of the density on a bond between two like atoms of a non-metal or metalloid to those atoms.", "Electrons between the atoms, as in an electride, count as an atom's unless the density has a maximum there."], "values": {"mean_charges_e": {"Zr": 1.56, "Ru": -1.56, "Rh": -1.57}, "mean_basin_volumes_Å3": {"Zr": 13.3, "Ru": 21.8, "Rh": 21.5}}, "structure": {"cell": {"a": 3.282, "c": 6.489}, "sites": [["Zr", "2g", 0, 0, 0.249], ["Ru", "1c", 0.5, 0.5, 0], ["Rh", "1d", 0.5, 0.5, 0.5]], "relaxed_in": "r²SCAN", "starting_structure": "a calculated one from the Alexandria database"}, "ground_state": {"method": "r²SCAN", "program": "our DFT code", "energy_above_hull_meV_per_atom": 41, "magnetic_order": "none"}, "run_times": {"this_property": ["Our DFT code, r²SCAN single point with Bader charges (4 atoms, 2,800 k-points): 24 s on 4 vCPUs (AMD EPYC)."]}}